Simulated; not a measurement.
{"formula": "C13H14ClN3O3Pt", "space_group": "P-1", "property": "orbital make-up of the electronic states", "method": {"name": "r²SCAN+rVV10, with Löwdin's projections of the states", "program": "our DFT code", "known_error": "In our tests on 61 crystals, our DFT code and VASP agreed within 0.05 eV on a centre and 1 point on a share nine times in ten, but another choice of orbitals often changes a share by 10 to 60% of itself, and typically moves a centre by 0.1 eV, or by 0.3 for an early metal's d and 0.7 for a metal's p."}, "notes": ["Our DFT code projects the states on free atoms' orbitals, made orthogonal by Löwdin's method, and our own script averages over energy, so counts and shares are approximate.", "A shell's centre is the mean energy of the middle 80% of its filled states, over all its element's atoms, and its marks are the means around their 10% and 90% points. Its count includes its share of the bonds, so a formally empty shell has one too.", "Energies are from the valence-band top, and states are counted down to −12 eV. A shell may have gaps between its marks, so its centre is a mean and needn't be a level. Weight in a distant band can pull a mark far out, and the centre too.", "The shares of the highest filled and the lowest empty state are means over any states that are degenerate with them. Those within 0.3 eV can differ, since a flatter band nearby can outweigh that state.", "The rest of the states lies in shells that aren't named, such as most elements' outer s, or in no orbital, as between the atoms. Most metals' empty p shells aren't projected on, so their neighbours' counts and shares take in part of that weight.", "These states are calculated without spin–orbit coupling, which would split Pt 5d.", "The remaining notes are on the crystal's structure and ground state.", "In a crystal of molecules, the gap in r²SCAN+rVV10 was typically 35 to 45% narrower than by G₀W₀ in our tests."], "caution": "Some of these results are doubtful; see the notes after them.", "values": {"filled_shells": {"N 2p": {"electrons_per_atom": 3.2, "centre_eV": -6.54, "lower_mark_eV": -10.4, "upper_mark_eV": -2.0}, "H 1s": {"electrons_per_atom": 0.6, "centre_eV": -6.76, "lower_mark_eV": -10.0, "upper_mark_eV": -4.0}, "Pt 5d": {"electrons_per_atom": 8.4, "centre_eV": -2.63, "lower_mark_eV": -6.7, "upper_mark_eV": -1.1}, "C 2p": {"electrons_per_atom": 2.7, "centre_eV": -5.77, "lower_mark_eV": -9.8, "upper_mark_eV": -1.8}, "O 2p": {"electrons_per_atom": 4.6, "centre_eV": -5.16, "lower_mark_eV": -8.9, "upper_mark_eV": -2.1}, "Cl 3p": {"electrons_per_atom": 5.5, "centre_eV": -3.15, "lower_mark_eV": -4.9, "upper_mark_eV": -1.5}}, "shares_within_0.3_eV_of_the_valence_band_top_percent": {"C 2p": 49, "O 2p": 26, "N 2p": 11, "Pt 5d": 9, "Cl 3p": 2, "H 1s": 1, "the rest": 2}, "shares_within_0.3_eV_of_the_conduction_band_bottom_percent": {"C 2p": 64, "N 2p": 21, "Pt 5d": 5, "O 2p": 5, "the rest": 4}, "shares_of_the_highest_filled_state_percent": {"C 2p": 47, "O 2p": 22, "N 2p": 15, "Pt 5d": 10, "Cl 3p": 2, "H 1s": 1, "the rest": 2}, "shares_of_the_lowest_empty_state_percent": {"C 2p": 62, "N 2p": 24, "Pt 5d": 6, "O 2p": 4, "the rest": 4}}, "structure": {"cell": {"a": 8.419, "b": 8.541, "c": 10.289, "alpha": 66.91, "beta": 90.03, "gamma": 86.12}, "sites": [["N", "2i", 0.0777, 0.4491, 0.2189], ["N", "2i", 0.1668, 0.3381, 0.0595], ["N", "2i", 0.2424, 0.4852, 0.0011], ["H", "2i", 0.001, 0.9242, 0.7981], ["H", "2i", 0.0057, 0.4535, 0.6381], ["H", "2i", 0.0907, 0.1409, 0.867], ["H", "2i", 0.1595, 0.9446, 0.5883], ["H", "2i", 0.1597, 0.7039, 0.5045], ["H", "2i", 0.1771, 0.2503, 0.0121], ["H", "2i", 0.2462, 0.0283, 0.9369], ["H", "2i", 0.2662, 0.2807, 0.6327], ["H", "2i", 0.2964, 0.4443, 0.4622], ["H", "2i", 0.3391, 0.4112, 0.8504], ["H", "2i", 0.3317, 0.9618, 0.3824], ["H", "2i", 0.4626, 0.3167, 0.5689], ["H", "2i", 0.4803, 0.9631, 0.1753], ["H", "2i", 0.4964, 0.5557, 0.6745], ["Pt", "2i", 0.2084, 0.6356, 0.1008], ["C", "2i", 0.006, 0.8246, 0.7579], ["C", "2i", 0.0088, 0.5619, 0.6675], ["C", "2i", 0.0794, 0.3191, 0.1739], ["C", "2i", 0.092, 0.8345, 0.6418], ["C", "2i", 0.0935, 0.7004, 0.5955], ["C", "2i", 0.3302, 0.511, 0.8914], ["C", "2i", 0.3376, 0.3166, 0.5386], ["C", "2i", 0.4038, 0.0664, 0.3252], ["C", "2i", 0.4094, 0.2021, 0.3693], ["C", "2i", 0.4142, 0.6598, 0.8236], ["C", "2i", 0.4187, 0.7986, 0.8669], ["C", "2i", 0.487, 0.067, 0.2102], ["C", "2i", 0.4991, 0.3363, 0.2957], ["O", "2i", 0.1973, 0.1454, 0.901], ["O", "2i", 0.3194, 0.1915, 0.4822], ["O", "2i", 0.3424, 0.8137, 0.9748], ["Cl", "2i", 0.1642, 0.8058, 0.2266]], "relaxed_in": "r²SCAN+rVV10", "starting_structure": "a measured one from the Crystallography Open Database"}, "ground_state": {"method": "r²SCAN+rVV10", "program": "our DFT code", "energy_above_hull_meV_per_atom": 241, "magnetic_order": "none"}, "notes_on_the_results": {"notes": ["What a shell has below the lowest energy that is counted, as in the 2s bands of N, O and F, is left out, so its count can be short. That limit may run through a band here, so the marks and centres of N 2p and H 1s may depend on it."]}, "run_times": {"this_property": ["Our DFT code, r²SCAN+rVV10 single point with density of states (70 atoms, 36 k-points, 294-point k-mesh for the density of states): 3.6 min on 16 vCPUs (Intel Xeon)."]}}